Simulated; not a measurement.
{"material": "amorphous SiO₂/largely crystalline HfO₂ with an oxide layer of 50% Ba and 50% In", "family": "dipole layers between amorphous silica and largely crystalline hafnia", "design": {"dopant": "In", "codopant": "Ba", "share": 50}, "added_cations_1e14_per_cm2": {"Ba": 3.63, "In": 3.63}, "method": "Learned potentials made this structure. NEP89 quenched the two films, and PET-MAD relaxed them, and then, with every mass set to 25 u, melted the middle of the stack at 5000 K, held it at 3200 K for 4.5 ps, cooled it to 1400 K in 9 ps and then to 100 K, and relaxed it. r²SCAN at 500 eV (PAW, Γ point, dipole correction) then relaxed it for up to 12 steps, towards 0.12 eV/Å. Atoms tagged 0 stayed where the potentials put them, and those tagged 2 moved as one body. The undoped stacks' and crystalline oxides' values were calculated beforehand in the DFT code, with the same PAW files. A threshold shift is the vacuum step of a blank, which is the same stack with a layer of HfO₂, less this stack's.", "check_against_measurements": "This method missed its check: for six elements, differences between mean shifts were 0.32 V off, where 0.25 was allowed and predicting no change gives 0.44. That supports a large change's direction, and not its size. The other quantities are unchecked. No measured shift was compared for Ba. No measured shift was compared for In.", "limits": "There is no silicon channel, gate metal or fixed charge, and the layer was put at the interface by hand. The potentials have no explicit long-range electrostatics. PET-MAD's energies favour large dipoles more than r²SCAN's do, so it probably exaggerates differences between layers. The slab's free faces can set its gap. The melt's height is fixed by an assumed volume for each oxide, which the added thickness mostly repeats.", "note": "This is one small glass. Its step scatters from glass to glass by 0.6 to 1.2 V, depending on the layer, so only the mean of many is a prediction. A state's shares are as the DFT code divides it among the atoms, and another division would give other shares.", "zero_of_the_shifts": "The blank only adds HfO₂ to HfO₂, which should shift nothing, yet its vacuum step lies 0.26 ± 0.05 V from that of the stack with no layer, for an unknown cause. So the zero of these shifts is unsure by about that much, and those from the blank were mostly more negative than the measured ones.", "threshold_shift_of_all_cells_V": {"mean": -0.942, "standard_error": 0.076, "cells": 127, "mean_from_the_stack_with_no_layer": -0.672}, "r2SCAN": {"vacuum_step_hafnia_less_silica_eV": -0.299, "slab_gap_eV": 3.336, "highest_filled_state_shares": {"O": 0.95, "Si": 0.0, "Hf": 0.03, "In": 0.0, "Ba": 0.02}, "lowest_empty_state_shares": {"O": 0.58, "Si": 0.08, "Hf": 0.02, "In": 0.29, "Ba": 0.04}, "threshold_shift_V": -0.497, "largest_force_left_eV_per_angstrom": 0.117, "dopants": {"Ba": {"effective_coordination_number": 4.74, "oxygen_bond_angstrom": 2.692, "share_of_its_oxygens_on_Si": 0.57, "share_of_its_oxygens_on_Hf": 0.52}, "In": {"effective_coordination_number": 4.95, "oxygen_bond_angstrom": 2.138, "share_of_its_oxygens_on_Si": 0.39, "share_of_its_oxygens_on_Hf": 0.61}}, "Si_O_Si_bridges": 42, "oxygens_on_one_Si": 12, "O_O_bonds": 0}, "structure_from_the_learned_potentials": {"cell_angstrom": [10.5, 10.5, 29.0], "elements": "O Si O O Si O O O Si O O O Si Si O O Si O O Si Si Si O O O O O O O Si Si O O Si O Si Si O Si O O O O O O O Si O O Si O Si O Si O Si O O O Si O O O Si O O Si Si O O O O O O Hf O O Hf O Hf O Hf O O Hf O O O O O O Hf O O Hf Hf O O Hf O Hf O O O O O O Hf Hf Hf O Hf O Hf Hf O Hf O O O O Hf O O O Hf Hf O O Hf O O O Hf O O Hf O O O Hf O O O In In O O Ba O O In O O O Ba O Ba O O Ba In", "tags": "111010011110011110000000011011011100110100001000111110100110100100001011222122221211212122112121111122112111112221121122112212211222121112221221111111111111111111", "positions_angstrom": [[0.391, 8.624, 12.349], [10.446, 10.014, 11.65], [5.967, 6.123, 9.081], [5.727, 4.44, 7.227], [1.671, 7.649, 11.999], [9.86, 3.636, 5.828], [4.069, 10.345, 7.566], [7.758, 7.701, 10.444], [1.999, 1.396, 10.729], [6.849, 3.674, 9.499], [5.84, 7.77, 12.23], [3.89, 1.062, 5.224], [5.192, 7.603, 6.012], [5.933, 0.874, 12.068], [1.255, 4.708, 10.138], [3.24, 5.781, 8.984], [1.663, 6.057, 9.262], [2.062, 2.992, 5.576], [9.553, 6.292, 5.986], [6.739, 4.906, 8.385], [4.602, 10.347, 6.021], [10.162, 10.208, 6.454], [0.714, 2.523, 7.764], [4.682, 3.587, 5.14], [3.867, 2.398, 7.482], [1.455, 6.549, 13.125], [5.115, 2.239, 12.457], [0.279, 1.008, 5.656], [8.712, 1.991, 9.036], [8.548, 8.654, 9.371], [3.622, 2.554, 5.863], [3.356, 5.009, 11.834], [5.039, 10.154, 11.427], [7.269, 6.974, 11.885], [6.201, 0.14, 6.189], [4.479, 6.776, 8.855], [2.062, 4.815, 16.618], [1.532, 0.024, 11.395], [4.22, 1.172, 8.508], [3.16, 1.106, 9.679], [7.399, 4.626, 5.252], [4.439, 8.884, 5.314], [8.222, 4.952, 7.699], [5.248, 6.187, 5.217], [5.799, 1.363, 8.875], [1.017, 6.368, 7.693], [5.783, 4.693, 5.635], [9.318, 7.638, 8.321], [7.294, 1.824, 15.93], [1.95, 4.246, 11.609], [3.18, 8.323, 12.184], [4.626, 8.551, 11.453], [9.76, 0.521, 12.68], [8.778, 4.847, 6.152], [6.54, 0.425, 13.497], [7.301, 9.563, 6.691], [8.658, 9.953, 5.912], [0.522, 1.86, 10.177], [1.487, 7.253, 10.376], [10.303, 7.266, 7.077], [7.116, 1.418, 11.017], [10.142, 0.188, 8.008], [4.367, 7.405, 7.382], [7.124, 2.054, 9.498], [7.586, 9.566, 8.294], [0.325, 8.695, 6.423], [10.347, 1.604, 8.775], [0.586, 2.57, 6.148], [0.761, 4.108, 12.684], [6.732, 8.081, 6.289], [9.517, 9.627, 10.314], [4.456, 7.989, 9.94], [8.756, 9.468, 21.846], [5.257, 6.745, 22.045], [1.758, 8.219, 23.431], [3.48, 0.223, 20.287], [3.499, 1.823, 23.855], [0.004, 0.382, 22.325], [5.25, 4.215, 21.848], [0.004, 5.631, 22.332], [6.668, 8.292, 19.362], [5.259, 8.218, 23.436], [3.474, 5.322, 20.305], [5.369, 5.528, 18.405], [7.005, 0.381, 22.332], [1.86, 0.587, 18.094], [7.003, 1.82, 23.86], [6.993, 0.199, 20.218], [0.007, 9.514, 23.798], [1.755, 6.744, 22.043], [1.15, 8.267, 18.174], [8.801, 4.183, 19.694], [1.753, 1.495, 22.039], [0.311, 2.84, 19.516], [8.751, 2.967, 23.436], [3.584, 1.771, 17.591], [5.17, 0.436, 18.112], [0.683, 5.064, 15.811], [8.673, 3.281, 16.026], [5.167, 3.124, 17.458], [1.751, 2.966, 23.432], [7.01, 9.514, 23.808], [2.378, 3.228, 16.71], [10.262, 1.845, 16.24], [3.506, 7.075, 23.855], [9.937, 7.401, 15.656], [8.79, 2.846, 18.092], [5.075, 4.065, 19.673], [10.355, 1.389, 18.205], [10.421, 6.845, 17.48], [0.003, 1.82, 23.856], [3.505, 5.631, 22.33], [8.756, 6.745, 22.044], [7.173, 6.622, 18.308], [1.758, 4.292, 19.787], [8.754, 1.498, 22.043], [1.919, 9.563, 19.519], [3.829, 1.147, 15.63], [3.509, 9.517, 23.806], [0.008, 7.072, 23.859], [7.337, 4.662, 16.495], [8.526, 9.447, 19.641], [5.262, 9.465, 21.85], [5.255, 1.494, 22.046], [7.257, 5.558, 20.147], [8.758, 8.218, 23.433], [7.004, 5.63, 22.333], [0.006, 5.33, 20.287], [6.854, 3.047, 19.745], [3.504, 0.381, 22.329], [6.994, 4.263, 23.81], [1.761, 9.466, 21.845], [6.061, 6.999, 16.555], [5.251, 2.969, 23.434], [3.673, 8.553, 18.985], [8.626, 0.25, 18.128], [5.161, 9.656, 19.724], [8.745, 4.217, 21.852], [7.008, 7.071, 23.86], [1.751, 4.216, 21.849], [5.409, 4.998, 16.387], [10.496, 4.263, 23.806], [3.5, 4.266, 23.806], [10.463, 10.372, 19.984], [10.201, 5.948, 14.081], [5.551, 1.888, 14.77], [5.267, 4.002, 14.544], [1.575, 5.426, 18.075], [8.55, 9.38, 14.541], [3.355, 2.96, 19.326], [8.91, 7.955, 18.342], [5.155, 4.39, 12.508], [3.377, 5.636, 16.138], [6.857, 5.371, 11.824], [8.992, 5.502, 18.15], [1.49, 2.116, 14.416], [8.416, 7.151, 13.008], [8.985, 3.286, 11.912], [9.084, 4.097, 14.268], [2.442, 2.626, 11.636], [3.703, 8.211, 16.521], [6.925, 1.657, 18.176]]}, "structure_after_r2SCAN": {"cell_angstrom": [10.5, 10.5, 29.0], "elements": "O Si O O Si O O O Si O O O Si Si O O Si O O Si Si Si O O O O O O O Si Si O O Si O Si Si O Si O O O O O O O Si O O Si O Si O Si O Si O O O Si O O O Si O O Si Si O O O O O O Hf O O Hf O Hf O Hf O O Hf O O O O O O Hf O O Hf Hf O O Hf O Hf O O O O O O Hf Hf Hf O Hf O Hf Hf O Hf O O O O Hf O O O Hf Hf O O Hf O O O Hf O O Hf O O O Hf O O O In In O O Ba O O In O O O Ba O Ba O O Ba In", "tags": "111010011110011110000000011011011100110100001000111110100110100100001011222122221211212122112121111122112111112221121122112212211222121112221221111111111111111111", "positions_angstrom": [[0.528, 8.639, 12.272], [10.481, 10.056, 11.703], [5.97, 6.126, 9.068], [5.727, 4.44, 7.227], [1.716, 7.66, 11.745], [9.86, 3.636, 5.828], [4.069, 10.345, 7.566], [7.737, 7.833, 10.403], [2.031, 1.536, 10.708], [6.842, 3.673, 9.5], [5.808, 7.839, 12.202], [3.89, 1.062, 5.224], [5.192, 7.603, 6.012], [5.943, 0.913, 11.981], [1.156, 4.88, 10.146], [3.256, 5.752, 8.945], [1.686, 6.107, 9.198], [2.062, 2.992, 5.576], [9.553, 6.292, 5.986], [6.739, 4.906, 8.385], [4.602, 10.347, 6.021], [10.162, 10.208, 6.454], [0.714, 2.523, 7.764], [4.682, 3.587, 5.14], [3.867, 2.398, 7.482], [1.263, 6.297, 12.486], [5.178, 2.337, 12.223], [0.279, 1.008, 5.656], [8.71, 2.016, 8.963], [8.598, 8.718, 9.362], [3.622, 2.554, 5.863], [3.376, 5.211, 11.734], [5.029, 10.2, 11.333], [7.266, 7.134, 11.842], [6.201, 0.14, 6.189], [4.479, 6.776, 8.855], [1.91, 5.125, 16.095], [1.542, 0.26, 11.57], [4.22, 1.172, 8.508], [3.103, 1.027, 9.629], [7.399, 4.626, 5.252], [4.439, 8.884, 5.314], [8.222, 4.952, 7.699], [5.248, 6.187, 5.217], [5.794, 1.38, 8.87], [1.017, 6.368, 7.693], [5.783, 4.693, 5.635], [9.318, 7.638, 8.321], [7.299, 2.303, 15.545], [1.928, 4.461, 11.624], [3.18, 8.326, 12.125], [4.626, 8.605, 11.398], [9.721, 0.447, 12.768], [8.778, 4.847, 6.152], [6.414, 0.485, 13.456], [7.301, 9.563, 6.691], [8.658, 9.953, 5.912], [0.506, 1.885, 10.171], [1.595, 7.46, 10.112], [10.303, 7.266, 7.077], [7.2, 1.372, 10.97], [10.142, 0.188, 8.008], [4.367, 7.405, 7.382], [7.14, 2.045, 9.482], [7.586, 9.566, 8.294], [0.325, 8.695, 6.423], [10.347, 1.604, 8.775], [0.586, 2.57, 6.148], [0.82, 3.878, 12.636], [6.732, 8.081, 6.289], [9.603, 9.664, 10.313], [4.464, 8.005, 9.904], [8.69, 10.035, 21.332], [5.19, 7.312, 21.532], [1.691, 8.787, 22.917], [3.434, 0.798, 19.744], [3.432, 2.391, 23.341], [-0.063, 0.95, 21.811], [5.183, 4.783, 21.335], [-0.063, 6.199, 21.818], [6.586, 8.796, 18.809], [5.192, 8.786, 22.922], [3.402, 5.891, 19.791], [5.22, 6.062, 17.88], [6.938, 0.948, 21.818], [1.737, 1.028, 17.621], [6.936, 2.388, 23.346], [6.955, 0.71, 19.698], [-0.06, 10.082, 23.284], [1.688, 7.312, 21.53], [1.019, 8.696, 17.961], [8.727, 4.707, 19.22], [1.687, 2.063, 21.525], [0.263, 3.388, 19.063], [8.684, 3.535, 22.922], [3.489, 2.187, 17.294], [5.169, 0.931, 17.654], [0.433, 5.253, 15.426], [8.67, 3.815, 15.629], [5.042, 3.602, 17.047], [1.684, 3.534, 22.919], [6.943, 10.082, 23.295], [2.248, 3.564, 16.342], [10.126, 2.247, 15.825], [3.44, 7.642, 23.341], [10.222, 7.867, 15.314], [8.735, 3.307, 17.707], [4.997, 4.615, 19.186], [10.287, 1.881, 17.8], [10.396, 7.274, 17.174], [-0.063, 2.388, 23.342], [3.438, 6.199, 21.816], [8.689, 7.313, 21.53], [7.064, 7.084, 17.753], [1.702, 4.83, 19.296], [8.687, 2.065, 21.529], [1.847, 10.076, 19.114], [3.753, 1.437, 15.368], [3.442, 10.085, 23.293], [-0.059, 7.64, 23.346], [7.212, 5.103, 16.116], [8.448, 9.917, 19.129], [5.195, 10.033, 21.336], [5.188, 2.061, 21.532], [7.16, 6.099, 19.62], [8.691, 8.786, 22.919], [6.937, 6.198, 21.82], [-0.053, 5.941, 19.738], [6.781, 3.601, 19.279], [3.437, 0.949, 21.815], [6.928, 4.831, 23.296], [1.694, 10.034, 21.332], [5.962, 7.449, 16.009], [5.184, 3.536, 22.921], [3.582, 9.088, 18.512], [8.576, 0.678, 17.603], [5.107, 10.144, 19.228], [8.679, 4.785, 21.338], [6.942, 7.638, 23.347], [1.685, 4.783, 21.336], [5.294, 5.385, 15.897], [10.43, 4.83, 23.292], [3.433, 4.834, 23.293], [10.368, 10.934, 19.519], [10.056, 6.376, 13.8], [5.486, 2.157, 14.545], [5.232, 4.233, 14.198], [1.565, 5.898, 17.53], [8.411, 9.88, 14.825], [3.28, 3.479, 18.937], [8.783, 8.436, 17.756], [5.203, 4.495, 12.166], [3.204, 5.93, 15.523], [6.949, 5.533, 11.673], [8.907, 5.95, 17.628], [1.472, 1.96, 14.168], [8.383, 7.448, 12.954], [9.059, 3.562, 11.643], [8.872, 4.587, 13.84], [2.598, 2.881, 11.314], [3.577, 8.513, 16.101], [6.879, 2.171, 17.749]]}, "run_times": ["melt and quench of 2 cells with the learned potential PET-MAD, 64 runs (162 atoms): 2,210 to 11,181 s each on 4 vCPUs (AMD EPYC, Intel Xeon).", "r²SCAN relaxation, 127 runs (162 atoms): 112 to 1,257 s each on 16 vCPUs (AMD EPYC, Intel Xeon).", "HSE06 single point, 4 runs (162 atoms): 539 to 985 s each on 16 vCPUs (AMD EPYC, Intel Xeon)."]}